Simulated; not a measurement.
{"series": "The ions of CoFₙ(NH2), in the gas", "what_changes": "the number of F ligands, n", "about": "These values are gathered from the members' own records, and the series may have further members that aren't given here. A pair of members is compared in the methods that have both. The methods disagree on it if two put it in opposite orders, each by more than any stated margin, and it's otherwise too close to tell if one is within that margin. Signs are counted likewise. A percentage is null where the mean size is within the margin. Agreement between methods doesn't show that they're right.", "quantities": [{"quantity": "the vertical ionisation energy, in eV", "methods_and_checks": ["Single points in PySCF, in a triple-zeta basis with diffuse functions (quadruple zeta for CCSD(T)), on ωB97X-D3(BJ) structures, with a shared spin–orbit shift and, unless the value is vertical, zero-point energy. A member may never have been made. The check that follows covers only the members that are marked as within it. On 24 measured vertical ionisation energies of transition metals' compounds (d⁰ and d¹⁰ halides and oxides, metallocenes and two carbonyls), ωB97M-V is off by a mean of 0.22 eV (2.3%), which passes the limit of 5% that was set beforehand, as do its trends."], "members": [{"member": "Co(NH2)", "note": "In ωB97M-V, Co(NH2) is a mixture of spins (⟨S²⟩ is 2.20, against 2.00 for a pure triplet), and no energy is corrected for that.", "ωB97M-V": 7.49, "PBE0-D3(BJ)": 7.34, "r²SCAN-D4": 7.41, "B2GP-PLYP-D3(BJ)": 7.28, "CCSD(T)": 7.4}, {"member": "CoF(NH2)", "note": "In r²SCAN-D4, CoF(NH2) slid away from the electronic state that it started in.", "ωB97M-V": 9.42, "PBE0-D3(BJ)": 9.27, "r²SCAN-D4": 9.15, "B2GP-PLYP-D3(BJ)": 9.47, "CCSD(T)": 9.46}, {"member": "CoF2(NH2)", "ωB97M-V": 10.49, "PBE0-D3(BJ)": 10.36, "r²SCAN-D4": 10.13, "B2GP-PLYP-D3(BJ)": 10.53, "CCSD(T)": 10.55}], "agreement": {"margin": 0.05, "all methods": {"on_each_member's_sign": {"agree": 3, "disagree": 0}, "on_each_pair's_order": {"agree": 3, "disagree": 0}}, "PBE0-D3(BJ) against ωB97M-V": {"on_each_member's_sign": {"agree": 3, "disagree": 0}, "on_each_pair's_order": {"agree": 3, "disagree": 0}, "mean_difference": -0.143, "mean_absolute_difference_as_percent_of_the_mean_size": 1.6, "mean_absolute_difference_in_changes_between_members_as_percent_of_their_mean_size": 0.7}, "r²SCAN-D4 against ωB97M-V": {"on_each_member's_sign": {"agree": 3, "disagree": 0}, "on_each_pair's_order": {"agree": 3, "disagree": 0}, "mean_difference": -0.237, "mean_absolute_difference_as_percent_of_the_mean_size": 2.6, "mean_absolute_difference_in_changes_between_members_as_percent_of_their_mean_size": 9.3}, "B2GP-PLYP-D3(BJ) against ωB97M-V": {"on_each_member's_sign": {"agree": 3, "disagree": 0}, "on_each_pair's_order": {"agree": 3, "disagree": 0}, "mean_difference": -0.04, "mean_absolute_difference_as_percent_of_the_mean_size": 1.1, "mean_absolute_difference_in_changes_between_members_as_percent_of_their_mean_size": 8.7}, "CCSD(T) against ωB97M-V": {"on_each_member's_sign": {"agree": 3, "disagree": 0}, "on_each_pair's_order": {"agree": 3, "disagree": 0}, "mean_difference": 0.00333, "mean_absolute_difference_as_percent_of_the_mean_size": 0.7, "mean_absolute_difference_in_changes_between_members_as_percent_of_their_mean_size": 5.0}}}, {"quantity": "the adiabatic ionisation energy, in eV", "methods_and_checks": ["Single points in PySCF, in a triple-zeta basis with diffuse functions (quadruple zeta for CCSD(T)), on ωB97X-D3(BJ) structures, with a shared spin–orbit shift and, unless the value is vertical, zero-point energy. A member may never have been made. Each ion has the lowest form that any start reached. Other isomers weren't searched for, and may lie lower. The check that follows covers only the members that are marked as within it. On 23 measured adiabatic ionisation energies of transition metals' compounds (small oxides, carbonyls, Cp compounds and three monofluorides), ωB97M-V is off by a mean of 0.22 eV (2.9%), which passes the limit of 5% that was set beforehand, as do its trends."], "members": [{"member": "Co(NH2)", "note": "In ωB97M-V, Co(NH2) is a mixture of spins (⟨S²⟩ is 2.20, against 2.00 for a pure triplet), and no energy is corrected for that.", "ωB97M-V": 7.32, "PBE0-D3(BJ)": 7.18, "r²SCAN-D4": 7.27, "B2GP-PLYP-D3(BJ)": 7.12, "CCSD(T)": 7.25}, {"member": "CoF(NH2)", "note": "The methods disagree on the spin of CoF(NH2)⁺: the triplet is lower in B2GP-PLYP-D3(BJ), by up to 0.04 eV. The relaxed CoF(NH2)⁺ is taken as the quintet in every method. In r²SCAN-D4, CoF(NH2) slid away from the electronic state that it started in.", "ωB97M-V": 9.27, "PBE0-D3(BJ)": 9.14, "r²SCAN-D4": 9.06, "B2GP-PLYP-D3(BJ)": 9.3, "CCSD(T)": 9.32}, {"member": "CoF2(NH2)", "note": "The quartet of CoF2(NH2)⁺ lies too close to its sextet to be sure of its spin.", "ωB97M-V": 10.11, "PBE0-D3(BJ)": 10.01, "r²SCAN-D4": 9.93, "B2GP-PLYP-D3(BJ)": 10.09, "CCSD(T)": 10.18}], "agreement": {"margin": 0.05, "all methods": {"on_each_member's_sign": {"agree": 3, "disagree": 0}, "on_each_pair's_order": {"agree": 3, "disagree": 0}}, "PBE0-D3(BJ) against ωB97M-V": {"on_each_member's_sign": {"agree": 3, "disagree": 0}, "on_each_pair's_order": {"agree": 3, "disagree": 0}, "mean_difference": -0.123, "mean_absolute_difference_as_percent_of_the_mean_size": 1.4, "mean_absolute_difference_in_changes_between_members_as_percent_of_their_mean_size": 1.4}, "r²SCAN-D4 against ωB97M-V": {"on_each_member's_sign": {"agree": 3, "disagree": 0}, "on_each_pair's_order": {"agree": 3, "disagree": 0}, "mean_difference": -0.147, "mean_absolute_difference_as_percent_of_the_mean_size": 1.6, "mean_absolute_difference_in_changes_between_members_as_percent_of_their_mean_size": 5.7}, "B2GP-PLYP-D3(BJ) against ωB97M-V": {"on_each_member's_sign": {"agree": 3, "disagree": 0}, "on_each_pair's_order": {"agree": 3, "disagree": 0}, "mean_difference": -0.0633, "mean_absolute_difference_as_percent_of_the_mean_size": 0.9, "mean_absolute_difference_in_changes_between_members_as_percent_of_their_mean_size": 8.2}, "CCSD(T) against ωB97M-V": {"on_each_member's_sign": {"agree": 3, "disagree": 0}, "on_each_pair's_order": {"agree": 3, "disagree": 0}, "mean_difference": 0.0167, "mean_absolute_difference_as_percent_of_the_mean_size": 0.7, "mean_absolute_difference_in_changes_between_members_as_percent_of_their_mean_size": 5.0}}}, {"quantity": "the adiabatic electron affinity, in eV", "methods_and_checks": ["Single points in PySCF, in a triple-zeta basis with diffuse functions (quadruple zeta for CCSD(T)), on ωB97X-D3(BJ) structures, with a shared spin–orbit shift and, unless the value is vertical, zero-point energy. A member may never have been made. Each ion has the lowest form that any start reached. Other isomers weren't searched for, and may lie lower. The check that follows covers only the members that are marked as within it. On 36 measured adiabatic electron affinities of transition metals' compounds (mostly oxides and carbonyls, with only two halides), ωB97M-V is off by a mean of 0.20 eV (9.8%), which passes the limit of 12% that was set beforehand, as do its trends."], "members": [{"member": "Co(NH2)", "note": "In ωB97M-V, Co(NH2) is a mixture of spins (⟨S²⟩ is 2.20, against 2.00 for a pure triplet), and no energy is corrected for that.", "ωB97M-V": 0.84, "PBE0-D3(BJ)": 0.93, "r²SCAN-D4": 0.98, "B2GP-PLYP-D3(BJ)": 1.04, "CCSD(T)": 1.06}, {"member": "CoF(NH2)", "note": "In r²SCAN-D4, CoF(NH2) slid away from the electronic state that it started in. In the reference determinant of CCSD(T), CoF(NH2)⁻ is a mixture of spins (⟨S²⟩ is 2.32, against 2.00 for a pure triplet), which makes CCSD(T) and B2GP-PLYP-D3(BJ) less sure.", "ωB97M-V": 1.47, "PBE0-D3(BJ)": 1.33, "r²SCAN-D4": 1.43, "B2GP-PLYP-D3(BJ)": 1.19, "CCSD(T)": 1.45}, {"member": "CoF2(NH2)", "note": "CoF2(NH2)⁻ keeps 1 imaginary mode, of up to 151i cm⁻¹, which pushing the atoms that way didn't remove.", "ωB97M-V": 2.94, "PBE0-D3(BJ)": 2.66, "r²SCAN-D4": 2.25, "B2GP-PLYP-D3(BJ)": 3.0, "CCSD(T)": 2.81}], "agreement": {"margin": 0.05, "all methods": {"on_each_member's_sign": {"agree": 3, "disagree": 0}, "on_each_pair's_order": {"agree": 3, "disagree": 0}}, "PBE0-D3(BJ) against ωB97M-V": {"on_each_member's_sign": {"agree": 3, "disagree": 0}, "on_each_pair's_order": {"agree": 3, "disagree": 0}, "mean_difference": -0.11, "mean_absolute_difference_as_percent_of_the_mean_size": 9.7, "mean_absolute_difference_in_changes_between_members_as_percent_of_their_mean_size": 17.6}, "r²SCAN-D4 against ωB97M-V": {"on_each_member's_sign": {"agree": 3, "disagree": 0}, "on_each_pair's_order": {"agree": 3, "disagree": 0}, "mean_difference": -0.197, "mean_absolute_difference_as_percent_of_the_mean_size": 16.6, "mean_absolute_difference_in_changes_between_members_as_percent_of_their_mean_size": 39.5}, "B2GP-PLYP-D3(BJ) against ωB97M-V": {"on_each_member's_sign": {"agree": 3, "disagree": 0}, "on_each_pair's_order": {"agree": 3, "disagree": 0}, "mean_difference": -0.00667, "mean_absolute_difference_as_percent_of_the_mean_size": 10.3, "mean_absolute_difference_in_changes_between_members_as_percent_of_their_mean_size": 22.9}, "CCSD(T) against ωB97M-V": {"on_each_member's_sign": {"agree": 3, "disagree": 0}, "on_each_pair's_order": {"agree": 3, "disagree": 0}, "mean_difference": 0.0233, "mean_absolute_difference_as_percent_of_the_mean_size": 7.0, "mean_absolute_difference_in_changes_between_members_as_percent_of_their_mean_size": 16.7}}}, {"quantity": "the peak of the total cross section for ionisation by electrons, in Å²", "methods_and_checks": ["The binary-encounter-Bethe (BEB) model, on PySCF's Hartree–Fock orbitals with its threshold moved to DFT's ionisation energy, or on G₀W₀'s levels from ωB97X-D3(BJ). Both have core potentials beyond Ne. On 1 measured peak cross section of a transition metal's compound, BEB on Hartree–Fock's levels is off by 0.30 Å² (2.0%), but that is too few to judge."], "members": [{"member": "Co(NH2)", "note": "In ωB97M-V, Co(NH2) is a mixture of spins (⟨S²⟩ is 2.20, against 2.00 for a pure triplet), and no energy is corrected for that.", "BEB on Hartree–Fock's levels": 6.43, "BEB on G₀W₀'s levels": 7.58}, {"member": "CoF(NH2)", "note": "In r²SCAN-D4, CoF(NH2) slid away from the electronic state that it started in.", "BEB on Hartree–Fock's levels": 6.48, "BEB on G₀W₀'s levels": 7.67}, {"member": "CoF2(NH2)", "BEB on Hartree–Fock's levels": 6.98, "BEB on G₀W₀'s levels": 8.34}], "agreement": {"BEB on G₀W₀'s levels against BEB on Hartree–Fock's levels": {"on_each_member's_sign": {"agree": 3, "disagree": 0}, "on_each_pair's_order": {"agree": 3, "disagree": 0}, "mean_difference": 1.23, "mean_absolute_difference_as_percent_of_the_mean_size": 18.6, "mean_absolute_difference_in_changes_between_members_as_percent_of_their_mean_size": 38.2}}}, {"quantity": "the mean static electronic polarisability, in Å³", "methods_and_checks": ["ωB97M-V without its VV10 term, in PySCF, with all electrons in x2c-TZVPPall and diffuse functions. The polarisability is the electronic part alone, from the dipole in small static fields. The check that follows covers only the members that are marked as within it. On 16 measured polarisabilities (of hydrides, halides, three metallocenes and OsO4), ωB97M-V is off by a mean of 0.31 Å³ (3.6%), which passes the limit of 6% that was set beforehand, as do its trends."], "members": [{"member": "Co(NH2)", "note": "In ωB97M-V, Co(NH2) is a mixture of spins (⟨S²⟩ is 2.20, against 2.00 for a pure triplet), and no energy is corrected for that.", "ωB97M-V": 8.48}, {"member": "CoF(NH2)", "note": "In r²SCAN-D4, CoF(NH2) slid away from the electronic state that it started in.", "ωB97M-V": 5.84}, {"member": "CoF2(NH2)", "ωB97M-V": 6.97}]}]}